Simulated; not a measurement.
{"formula": "Cs3Tl(SeO4)2", "space_group": "P-3m1", "property": "spin–orbit splittings at the band edges", "method": {"name": "r²SCAN with spin–orbit coupling", "program": "dft", "known_error": "In our tests on 11 semiconductors with no atom heavier than tellurium, r²SCAN's split-off energies were typically 5% under the measured ones (in Carrier and Wei, arXiv:cond-mat/0403409), while its gaps are usually too narrow, and its spin splittings have had only one test against measurement (Sakano et al., arXiv:1205.3005)."}, "notes": ["The bands, and so the gap, were made self-consistent with spin–orbit coupling, with no atom moved.", "The crystal has an inversion, which with time reversal keeps every level twofold, so no band's spins are split.", "The remaining notes are on the crystal's structure and ground state.", "The gap in r²SCAN is typically 20 to 30% too narrow, by our tests.", "With spin–orbit coupling a gap in r²SCAN is usually too narrow, so it needn't be nearer the real one than the gap without."], "structure": {"cell": {"a": 6.445, "c": 8.31}, "sites": [["Cs", "1a", 0, 0, 0], ["Cs", "2d", "1/3", "2/3", 0.3255], ["Tl", "1b", 0, 0, 0.5], ["Se", "2d", "1/3", "2/3", 0.7784], ["O", "2d", "1/3", "2/3", 0.9749], ["O", "6i", 0.1943, 0.8057, 0.7073]], "relaxed_in": "r²SCAN", "starting_structure": "a calculated one from the Alexandria database"}, "values": {"r²SCAN_gap_without_the_coupling_eV": 4.11, "r²SCAN_gap_with_the_coupling_eV": 3.93, "valence_top_at": "H", "conduction_bottom_at": "A", "valence_spin_splitting_meV": 0, "valence_spin_splitting_coefficient_α_eV_Å": 0, "conduction_spin_splitting_meV": 0, "conduction_spin_splitting_coefficient_α_eV_Å": 0}, "ground_state": {"method": "r²SCAN", "program": "dft", "energy_above_hull_meV_per_atom": 10, "magnetic_order": "none"}, "notes_on_the_results": {"notes": ["Without the coupling, neither edge is a threefold level that lies clear of the other bands, so no split-off energy is given."]}, "run_times": {"this_property": ["r²SCAN+SOC single point with band energies (14 atoms, 36 k-points, with a search for the band edges over many further k-points): 11 s on 16 vCPUs (Intel Xeon)."]}}